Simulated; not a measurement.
{"property": "adsorption energy", "adsorbate": "RuCp2", "adsorbate_name": "bis(cyclopentadienyl)ruthenium", "adsorbate_formula": "C10H10Ru", "surface": "bare cubic TaN(100), distorted", "series": ["Adsorption of compounds of Ru on bare cubic TaN(100), distorted, changing the ligands", "Adsorption of the compounds MCp2 on bare cubic TaN(100), distorted, changing the central atom M", "Adsorption of RuCp2 on the bare (100) faces of cubic nitrides and carbides, changing the compound"], "definition": "The energy of the slab with one adsorbate, less those of the relaxed clean slab and the free adsorbate, so that a negative one means binding. It has no zero-point, thermal or spin–orbit term.", "method": "Plane-wave PAW DFT, with a dipole correction and Gaussian smearing of 0.2 eV, extrapolated to none. r²SCAN+rVV10 relaxed the slabs at a cutoff of 570 eV with a Γ-centred 3×3 mesh. rev-vdW-DF2 and vdW-DF2 each relaxed the lowest structure and its references again, with no search of its own (so a looser form may be lower in it) and with the slab scaled to its own lattice, at 510 eV (570 for vdW-DF2). The free adsorbate is in a box, at Γ with 0.01 eV of smearing, relaxed from a conformer that the learned potential OrbMol chose. The DFT code's cutoffs are the middle of a smooth edge, and its single points have its search for lower electronic states. The slab's runs have no spin, and that with the adsorbate was tested for a magnetic state.", "slab": "The slab was cut from the bulk crystal, with 3 atomic layers. The lowest is held at the bulk's places. The best arrangements from annealing with the learned potential PET-MAD-S were at most 0.01 eV lower in DFT. Its cell has 48 Ta and 48 N, and one adsorbate on one side, which is 0.65 per nm².", "search": "The learned potential PET-MAD with D3 and another learned potential proposed poses from 240 starts and 48 further moves. DFT took a few steps in 15 trials, and went on to relax 5. The search was for the whole molecule, and didn't look for its reactions, whose products may lie much lower. One of DFT's starts was a structure from a separate study on the same slab. A further search with PET-MAD, from 80 more starts, let the molecule's ligands slip on its metal, and DFT's trials include its best whole poses. Starts were put in contact, so a barrier may lie between the gas and a structure here.", "known_errors": "Against 5 measured energies of small molecules on RuO₂, IrO₂ and TiN, r²SCAN+rVV10 failed our check. It missed them by 0.47 eV on average (41% of their mean), mostly binding too strongly. The other methods' errors in the energies were 31% in rev-vdW-DF2, 17% in vdW-DF2 and 36% in RPBE. None of those adsorbates had Ru. Against the RPA on its own structures, on Cu, Ru, Mo and TiN, r²SCAN+rVV10 bound molecules more strongly by 0.42 eV on average (44%, in 38 cases), and atoms and radicals by 0.45 eV (12%, in 17). rev-vdW-DF2 did so by 21% and 13%. In 70 random cases, two searches that were at least as thorough as this one differed by over 0.05 eV in five (by up to 1.2 eV, or about 50%), and in a sixth only one of them found a minimum with the molecule whole. So a lower structure is missed in a few per cent or more. In 25 cases, 1.3 to 2 times the area moved the energy by 0.02 eV on average (1%), and 0.19 at most. On ten metallic faces two more held layers moved CO's and O's energies by 0.06 eV on average (2%), and by 0.13 at most. ", "notes": ["A ligand has slipped or loosened, so that 5 of the molecule's 10 Ru–C bonds are still near a normal length.", "Real cubic TaN has vacancies. This perfect, thin slab distorts, which lifts one top N in four and lowers the energy by about 0.17 eV for each top Ta. That pattern is this cell's, not a measured one, and an adsorbate can change it.", "The energies here count from a higher, metastable form."], "doubts": ["Some of these results are doubtful; see the notes after them."], "adsorption_energy_eV": {"r²SCAN+rVV10": -1.91, "rev-vdW-DF2": -1.57, "vdW-DF2": -1.09}, "agreement": "The 3 functionals agree on the sign. They span 0.82 eV, or 43% of r²SCAN+rVV10's value.", "in_r²SCAN+rVV10": {"geometry": {"about": "A bond here is a distance within 0.4 Å of the sum of two covalent radii, or 0.3 Å with H.", "binding": "Its Ru is bonded to 2 N and 2 Ta of the surface; 5 of its C are each bonded to 1 Ta of the surface. Within the adsorbate 5 Ru–C bonds opened.", "bonds_to_the_surface": {"adsorbate Ru (which had bonds to 10 C) to surface Ta (which had 5 N among its neighbours)": {"ang": [2.61, 2.61], "bond_index_ICOBI": [0.43, 0.43]}, "adsorbate C (which had bonds to 2 C, 1 H and 1 Ru) to surface Ta (which had 5 N among its neighbours)": {"ang": [2.24, 2.26, 2.35, 2.6, 2.67], "bond_index_ICOBI": [0.67, 0.67, 0.51, 0.25, 0.17]}, "adsorbate Ru (which had bonds to 10 C) to surface N (which had bonds to 5 Ta)": {"ang": [2.13, 2.26], "bond_index_ICOBI": [0.38, 0.29]}}, "height_of_its_lowest_Ru_over_the_outermost_N_ang": 1.4, "its_most_changed_bonds_free_and_adsorbed_ang": {"Ru–C": [[2.178, 3.768], [2.177, 3.253], [2.178, 3.234], [2.178, 3.049]], "C–C": [[1.429, 1.563], [1.429, 1.505], [1.429, 1.493], [1.429, 1.492]], "C–H": [[1.079, 1.101], [1.079, 1.101], [1.079, 1.091], [1.079, 1.084]]}, "largest_move_in_the_slab_but_for_H_ang": {"N": 0.42}, "shortest_distance_to_its_periodic_images_ang": 3.96}, "parts_of_the_energy_eV": {"straining_the_slab": 1.48, "straining_the_adsorbate": 8.28, "between_its_periodic_images_without_the_slab": 0.0, "joining_the_two_in_those_shapes": -11.67}, "rVV10's_term_within_the_whole_eV": -1.09, "bader_charges_e": {"net_on_the_adsorbate's_atoms": -1.25, "at_its_closest_bonds_before_and_after": {"adsorbate Ru (which had bonds to 10 C)": [0.67, 0.42], "surface N (which had bonds to 5 Ta)": [-1.67, -1.65], "adsorbate C (which had bonds to 2 C, 1 H and 1 Ru)": [-0.11, -0.32], "surface Ta (which had 5 N among its neighbours)": [1.81, 1.85]}}, "dipole_of_the_free_adsorbate_debye": 0.0, "work_function_clean_and_covered_eV": [3.35, 3.38], "d_band_centre_of_the_clean_site_from_the_fermi_level_eV": {"Ta": 0.54}, "other_relaxed_structures": [{"binding": "Its C is near enough to the surface's Ta for a long or partial bond.", "closest_bonds": ["adsorbate C (which had bonds to 2 C, 1 H and 1 Ru) to surface Ta (which had 5 N among its neighbours), 3.03 Å"], "energy_from_the_same_zero_eV": -0.89}, {"binding": "1 of its C is bonded to 1 Ta of the surface.", "closest_bonds": ["adsorbate C (which had bonds to 2 C, 1 H and 1 Ru) to surface Ta (which had 5 N among its neighbours), 2.77 Å"], "energy_from_the_same_zero_eV": -0.77}], "structure": {"about": "In Å, from the slab's nearest atom, with z along the outward normal.", "cell_ang": [[12.409, 0.0, 0.0], [0.0, 12.409, 0.0], [0.0, 0.0, 26.0]], "adsorbate": ["Ru -1.46 -0.01 1.55", "C -2.58 -0.07 3.37", "C -3.11 -1.19 2.68", "C -4.37 -0.82 1.97", "C -4.36 0.74 1.99", "C -3.11 1.08 2.72", "H -1.93 -0.09 4.23", "H -2.88 -2.22 2.95", "H -5.24 -1.24 2.50", "H -5.24 1.15 2.52", "H -2.88 2.09 3.04", "C 0.23 -0.69 2.77", "C 0.12 0.74 2.85", "C 1.38 1.30 2.36", "C 2.26 0.25 2.12", "C 1.57 -1.03 2.18", "H -0.21 -1.38 3.49", "H -0.42 1.30 3.62", "H 1.69 2.33 2.51", "H 3.33 0.36 2.01", "H 2.10 -1.87 2.62"], "nearest_atoms_of_the_slab": ["N 0.00 0.00 0.00", "Ta -4.54 -1.51 -0.16", "Ta -4.53 1.46 -0.14", "N -2.86 -0.02 -0.23", "Ta 1.68 -1.40 -0.14", "N 3.39 -0.04 -0.31", "Ta 1.70 1.41 -0.22", "Ta -1.29 -1.79 -0.34", "Ta -1.27 1.78 -0.34", "N -6.12 -0.01 -0.04", "N 0.29 3.16 0.01", "N -5.93 -3.15 0.11", "Ta 4.97 1.64 -0.37", "N -5.92 3.12 0.12", "N 3.35 3.11 -0.19", "N -2.88 -3.19 -0.19", "N 0.30 -3.16 0.03", "N 3.35 -3.13 -0.19", "N -2.87 3.17 -0.18", "Ta 4.96 -1.66 -0.37", "Ta 1.68 4.75 -0.32"]}}, "as_the_other_functionals_relaxed_it": {"rev-vdW-DF2": {"lattice_longer_by_percent": 0.4, "bond_from_its_Ru_to_Ta_ang": 2.6}, "vdW-DF2": {"lattice_longer_by_percent": 2.9, "binding": "Its Ru is bonded to 2 N and 2 Ta of the surface; 3 of its C are each bonded to 1 Ta of the surface. Within the adsorbate 6 Ru–C bonds opened.", "bond_from_its_Ru_to_Ta_ang": 2.62, "note": "Relaxed again without the adsorbate, its slab ended 0.05 eV below its first form in this functional, and its energies count from that lower one."}}, "orbital_levels_from_the_vacuum_eV": {"about": "An empty level within 1.2 eV of the vacuum is left out.", "r²SCAN+rVV10": {"free_adsorbate": {"highest_filled": -4.82}}}, "notes_on_the_results": {"doubts": ["It counts as whole, but has 5 Ru–C bonds stretched by over 18%, and so has gone part of the way to a reaction."]}, "runs_below": "They are those on the slab with its adsorbate, and any that ran out of memory. The references' had like inputs, and are left out with their warnings. The first steps were stopped after six on purpose, which the DFT code can call a failure.", "run_times": ["run in the DFT code that needed more memory, 17 runs: 126 to 405 s each on 8 vCPUs (AMD EPYC, Intel Xeon).", "relaxations with a learned potential, and not DFT (117 atoms): 47 s on one shared H100.", "search for poses with the learned potential PET-MAD-S 1.6.0 and D3, 2 runs (117 atoms): 1,326 to 1,763 s each on 16 vCPUs (AMD EPYC).", "r²SCAN+rVV10 first steps from several poses in the DFT code, 4 runs (117 atoms): 1,217 to 2,326 s each on 16 vCPUs (AMD EPYC, Intel Xeon).", "r²SCAN+rVV10 relaxation, 6 runs (117 atoms): 564 to 2,769 s each on 16 vCPUs (AMD EPYC).", "r²SCAN+rVV10 single point (117 atoms): 4,008 s on 32 vCPUs (AMD EPYC).", "r²SCAN+rVV10 single point, 2 runs (117 atoms): 450 to 601 s each on 16 vCPUs (AMD EPYC).", "rev-vdW-DF2 relaxation (117 atoms): 707 s on 16 vCPUs (AMD EPYC).", "rev-vdW-DF2 single point (117 atoms): 121 s on 16 vCPUs (AMD EPYC).", "vdW-DF2 relaxation (117 atoms): 2,123 s on 16 vCPUs (AMD EPYC).", "vdW-DF2 single point (117 atoms): 162 s on 16 vCPUs (AMD EPYC)."]}